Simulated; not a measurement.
{"formula": "Bi2Se2S", "space_group": "R3m", "property": "effective masses", "method": {"name": "HSE06 with spin–orbit coupling and without phonons, as the bare bands' conductivity masses, averaged over each edge's carriers at 300 K", "program": "dft"}, "notes": ["Coordinates of k are in the reciprocal axes of the conventional cell.", "The remaining notes are on the crystal's structure and ground state.", "The ground state's two gaps alone don't show whether spin–orbit coupling has inverted the bands.", "Without spin–orbit coupling, the gap in r²SCAN+rVV10 of a compound of Pb, Bi or Po can be far wider than the real one, as it is in PbTe and Bi₂Te₃.", "With spin–orbit coupling a gap in r²SCAN+rVV10 is usually too narrow, unless the bands are inverted, so it needn't be nearer the real one than the gap without."], "caution": "Some of these results are doubtful; see the notes after them.", "structure": {"cell": {"a": 4.104, "c": 28.899}, "sites": [["Bi", "3a", 0, 0, 0], ["Bi", "3a", 0, 0, 0.1981], ["Se", "3a", 0, 0, 0.3876], ["Se", "3a", 0, 0, 0.5985], ["S", "3a", 0, 0, 0.8168]], "relaxed_in": "r²SCAN+rVV10", "starting_structure": "a calculated one from the Open Quantum Materials Database"}, "values": {"electron_mass_mₑ": 0.18, "electron_mass_in_the_lightest_direction_mₑ": 0.13, "electron_mass_in_the_heaviest_direction_mₑ": 0.66, "electron_density_of_states_mass_mₑ": 0.21, "effective_density_of_conduction_states_at_300_K_per_cm3": 2.4e+18, "hole_mass_mₑ": 0.46, "hole_mass_in_the_lightest_direction_mₑ": 0.37, "hole_mass_in_the_heaviest_direction_mₑ": 0.87, "hole_density_of_states_mass_mₑ": 0.43, "effective_density_of_valence_states_at_300_K_per_cm3": 7e+18}, "ground_state": {"method": "r²SCAN+rVV10", "program": "dft", "energy_above_hull_meV_per_atom": 23, "magnetic_order": "none"}, "notes_on_the_results": {"notes": ["Electrons at 300 K, from the DFT code's levels in HSE06, with spin–orbit coupling. The sums are on a k-mesh of 49,152 points, which is filled where there are carriers. HSE06's levels were found at 37 distinct points, and give a gap of 0.38 eV. The electrons lie in one valley at Γ.", "Over all their valleys, the conductivity mass is 0.13 mₑ in the ab plane and 0.66 along c, with a harmonic mean of 0.18. The density-of-states mass is 0.21 mₑ, and so the complexity factor is 1.2, which is that mass over the conductivity mass's harmonic mean in all three directions, both unrounded, to the power 3/2. Among the calculated states within 0.1 eV of the edge, the next band lies at least 1.35 eV higher at the same wavevector.", "The sums are corrected by the error that their k-mesh leaves in r²SCAN, which changes the mean mass by 4%.", "By our limits, HSE06 was made self-consistent on a thinned k-mesh here. In our tests such a mesh left light masses up to 7% off where the direct gap was under 0.8 eV.", "The least direct gap is only 0.38 eV. Light masses often go nearly as that gap, and then share HSE06's error in it. Their mean at 300 K can be well above the mass at the edge itself.", "Holes at 300 K, from the DFT code's levels in HSE06, with spin–orbit coupling. The sums are on a k-mesh of 15,552 points, which is filled where there are carriers. HSE06's levels were found at 97 distinct points, and give a gap of 0.38 eV. The holes lie in one valley at Γ. Another maximum is 0.37 eV further from the gap, in six valleys near k = (0.19, 0.41, 1).", "Over all their valleys, the conductivity mass is 0.37 mₑ in the ab plane and 0.87 along c, with a harmonic mean of 0.46. The density-of-states mass is 0.43 mₑ, and so the complexity factor is 0.9, which is that mass over the conductivity mass's harmonic mean in all three directions, both unrounded, to the power 3/2. Among the calculated states within 0.1 eV of the edge, the next band lies at least 0.89 eV lower at the same wavevector.", "The sums are corrected by the error that their k-mesh leaves in r²SCAN, which changes the mean mass by 7%.", "The remaining notes are on the crystal's structure and ground state.", "The crystal lies 23 meV per atom above another structure of this formula, one built by analogy with a form of Bi₂Te₂S, in space group R-3m."], "on_the_method": {"known_error": "We have no test on so narrow a gap, and in our tests on 15 crystals without moments and with gaps over 1 eV, HSE06's electron masses were typically 10% from the measured ones, while holes' are less sure."}}, "run_times": {"this_property": ["HSE06 single point with band energies (5 atoms, 121 k-points, bands at 5 k-points): 22 s on 16 vCPUs (Intel Xeon).", "r²SCAN single point with band energies, 2 runs (5 atoms, 49 k-points, bands at 77 k-points): 11 to 12 s each on 4 vCPUs (AMD EPYC).", "r²SCAN+SOC single point with band energies, 13 runs (5 atoms, 49 k-points): from 11 s (bands at 53 k-points) to 21 s (bands at 94 k-points) on 16 vCPUs, summing to 3.9 min.", "r²SCAN+SOC single point with band energies, 13 runs (5 atoms, 49 k-points): from 13 s (bands at 1 k-point) to 29 s (bands at 36 k-points) on 4 vCPUs (AMD EPYC), summing to 4.2 min.", "HSE06+SOC single point with band energies, 11 runs (5 atoms, 50 k-points): from 76 s (bands at 2 k-points) to 2.4 min (bands at 18 k-points) on 16 vCPUs (AMD EPYC), summing to 21 min.", "Together these used 7.0 vCPU-hours."]}}